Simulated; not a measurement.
{"formula": "SrAu10Ge2", "space_group": "Fmmm", "property": "electric field gradients and quadrupole couplings", "method": {"name": "r²SCAN", "program": "dft", "known_error": "These runs use's own PAW data, which differ from the ground state's."}, "notes": ["The gradients are for atoms at rest. Vzz is the tensor's principal value of largest size. A coupling is the size of eQVzz/h, for the isotope's tabulated quadrupole moment Q (Stone, IAEA, INDC(NDS)-0833, 2021). A site's number counts its element's sites in the structure's order.", "Spin–orbit coupling is left out, which can move the gradients at and beside Au. In our tests it moved some heavy elements' by next to nothing, and Bi's in Bi₂Se₃ by over half."], "caution": "Some of these results are doubtful; see the notes after them.", "values": {"sites": {"Sr": {"Vzz_1e21_V_per_m2": 2.91, "asymmetry": 0.6, "isotope": "87Sr", "quadrupole_coupling_size_MHz": 21.5, "highest_NQR_line_MHz": 3.47}, "Au1": {"Vzz_1e21_V_per_m2": 20.3, "asymmetry": 0.58, "Vzz_axis": "at 74° to its shortest bond (to Au)", "isotope": "197Au", "quadrupole_coupling_size_MHz": 268, "highest_NQR_line_MHz": 141}, "Au2": {"Vzz_1e21_V_per_m2": -16.2, "asymmetry": 0.07, "Vzz_axis": "at 26° to its shortest bond (to Au)", "isotope": "197Au", "quadrupole_coupling_size_MHz": 214, "highest_NQR_line_MHz": 107}, "Au3": {"Vzz_1e21_V_per_m2": -12.2, "asymmetry": 0.72, "Vzz_axis": "at 34° to its shortest bond (to Ge)", "isotope": "197Au", "quadrupole_coupling_size_MHz": 162, "highest_NQR_line_MHz": 87.6}, "Ge": {"Vzz_1e21_V_per_m2": 4.1, "asymmetry": 0.88, "isotope": "73Ge", "quadrupole_coupling_size_MHz": 19.4, "highest_NQR_line_MHz": 3.03}}}, "structure": {"cell": {"a": 5.863, "b": 12.531, "c": 13.782}, "sites": [["Sr", "4a", 0, 0, 0], ["Au", "8e", 0.25, 0.25, 0], ["Au", "16m", 0, 0.1101, 0.3873], ["Au", "16m", 0, 0.1684, 0.1714], ["Ge", "8d", 0.25, 0, 0.25]], "relaxed_in": "r²SCAN", "starting_structure": "a calculated one from the Alexandria database"}, "ground_state": {"method": "r²SCAN", "program": "dft", "energy_above_hull_meV_per_atom": 91, "magnetic_order": "none"}, "notes_on_the_results": {"notes": ["By Löwdin's projections in the DFT code, Au1's d orbitals hold 9.74 electrons, and dxy + dx²−y² − (dxz + dyz)/2 − dz² is −0.02, with z along the axis of Vzz; Au2's d orbitals hold 9.71 electrons, and dxy + dx²−y² − (dxz + dyz)/2 − dz² is +0.05, with z along the axis of Vzz; Au3's d orbitals hold 9.74 electrons, and dxy + dx²−y² − (dxz + dyz)/2 − dz² is +0.05, with z along the axis of Vzz. These counts move charge from anions to cations, so they compare only between sites with like neighbours, and to about 0.03 electron. A positive imbalance makes Vzz more positive, but uneven p orbitals, which aren't counted, often outweigh it.", "The gradient at Au1, Au2 and Au3 is less sure than the known error says. Those of linear gold(I) were 11 to 38% too small, and those of square-planar gold(III) up to 1.9 mm/s off, most of all where the measured one is near zero.", "At Sr and Ge, a coarser mesh of k-points may change the gradient by up to a quarter, or by 0.04 × 10²¹ V/m² where it is small.", "Where the asymmetry is near 1, Vzz's sign and axis say little."]}, "run_times": {"this_property": ["r²SCAN single point with electric field gradients (13 atoms, 864 k-points): 1.8 min on 4 vCPUs (Intel Xeon).", "r²SCAN single point with electric field gradients on a coarser k-mesh as a check (13 atoms, 384 k-points): 90 s on 4 vCPUs (Intel Xeon).", "r²SCAN single point (13 atoms, 384 k-points): 18 s on 16 vCPUs (AMD EPYC).", "Together these used 18 vCPU-minutes."]}}